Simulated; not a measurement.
{"film": "amorphous In–Ga oxide (In:Ga = 1:2)", "defect": "an oxygen vacancy", "method": "Plane-wave PAW DFT in VASP 6.6.1, with the potentials In_d, Ga_d_GW, Zn, O and H, at 450 eV, in a periodic amorphous cell of about 72 metal atoms, made self-consistent at the one k-point (¼, ¼, ¼). Each run begins with a rough one in PBEsol, which in a charged cell gives a BRMIX warning, as it starts from neutral atoms. Every run is a single point at a structure that r²SCAN relaxed in our DFT code, in a cell that a learned potential had quenched. A defect's structure is a minimum from a search about one site. It needn't be the lowest there, nor its charge the stable one. The cell has one defect for about 100 O, and a uniform background cancels any charge. Its O are matched to the perfect film's by the least movement, which also names any vacant site, and a distance from the defect is from the nearest of that site and its H. The O K edge is the absorption of X-rays by one O's 1s electron, in the dipole approximation, as the mean of three polarisations. The cell is made self-consistent, without spin, with a whole 1s electron or half of one taken from that O and from the cell, in the meta-GGA r²SCAN or LAK. With that density held, the empty levels are found at four special k-points. A line's energy is its level, plus the cost in total energy of the whole hole in the same functional, plus one constant for each method, which puts crystalline ZnO's highest peak at 537.6 eV, the median of seven published spectra, which span 1.1 eV. Lines are Gaussians, 1 eV wide at half height, and there are no vibrations or excitations of a second electron. Everything is for 528 to 548 eV. The edge is where the cross-section first reaches 0.25 Mb, the mean energy is weighted by it, and a peak is a maximum that stands out by 3% of the highest. An initial-state shift is the depth of r²SCAN's 1s level with no hole, less the mean in the perfect cell. For that, the levels of the half of the atoms that lie furthest from the defect are aligned with the perfect cell's. The O is the hydroxyl's, or at a vacancy the one within 4 Å whose level the vacancy changes most, up or down. It's compared with the O at the same site of the perfect film. A film's spectrum would be the mean over all its O. In, Ga and Zn count as bonded to O within 2.65, 2.35 and 2.5 Å, and to H within 2.45, 2.2 and 2.25, and H to O within 1.3.", "film's_making": "The film is modelled by 8 cubic, periodic and stoichiometric cells of 180 atoms, with no surface and no hydrogen of their own. A learned potential cooled each from a melt, at 10 K/ps from 1,900 to 700 K, at no pressure. r²SCAN relaxed the cells to zero pressure, though a cube keeps a shear stress of about 1 GPa, and aged them: it put a vacancy (neutral, and +2) or a proton at each O, or a hydride beside each metal atom, relaxed, undid that and relaxed again, and kept any form that was over 0.04 eV lower with no O–O or metal–metal bond. A wider search can still find lower ones. A sputtered or ALD film isn't made so, and its structure may differ.", "known_errors": "At three sites in r²SCAN with a whole hole, a 3×3×3 mesh in place of the four k-points changed the cross-section by 1% on average, and moved the edge and peaks by at most 0.1 eV, though a faint peak can come or go. No larger cell was tried, and no second code has repeated a spectrum.", "lab_check": "Six measured peaks of crystalline β-Ga₂O₃, In₂O₃ and Mg(OH)₂ were compared with our nearest ones. On the scale that we had fixed beforehand, from the highest peaks of ZnO and MgO, r²SCAN's with a whole hole were 1.0 eV off on average, or 30% of the peaks' spacing, which misses our bar of 15%. That matched different peaks of MgO, so after seeing the spectra we set the scale here on ZnO alone. On it the miss is 0.5 eV (15%) with a whole hole in either functional, which is no fresh test. Half a hole does as well on the oxides, but gives no separate first peak in the hydroxide. The heights weren't checked, and we found no measured spectrum of a film like these or of a defect.", "series": "O K edges: oxygen vacancies in amorphous In–Ga oxide (In:Ga = 1:2)", "cell": {"name": "cell 1, site 152, from a later search", "atoms_with_no_defect": "In24 Ga48 O108", "side_Å": 13.02, "film's_density_g/cm³": 5.82}, "charge": "0", "metals_about_the_vacant_site_in_the_perfect_film": "InGa2", "atoms_within_4_Å_of_the_defect_or_described_below,_by_their_numbers_in_this_cell,_xyz_in_Å": "the vacant site: 0.00 0.00 0.00; O 137: -1.09 0.84 0.72; Ga 52: 0.50 0.20 1.52; Ga 27: -1.50 0.28 -1.04; In 2: 2.07 0.62 -0.37; O 107: -0.54 -1.05 -1.92; O 94: 1.01 2.57 -0.53; O 132: 0.19 -1.15 2.78; O 124: 0.49 1.84 2.39; O 136: 2.04 0.12 -2.32; O 159: -2.38 -1.54 1.40; O 77: -0.42 -3.15 0.13; Ga 35: -0.94 2.80 1.26; O 110: -1.57 1.57 -2.41; O 90: -3.32 0.62 -0.48; Ga 38: 0.51 -3.13 -1.54; Ga 42: -2.28 -2.92 0.16; Ga 61: -3.42 0.04 1.54; O 149: 2.27 -2.66 -1.38; Ga 45: -1.61 -1.47 3.11; In 13: 0.79 -0.53 -3.74; O 176: -1.84 3.39 -0.31; O 91: -3.04 -2.06 -1.26; In 7: -0.48 3.43 -1.90", "O": "atom 91", "is": "the most changed O within 4 Å", "neighbours_(and_how_many_O_each_metal_has)": "Ga at 1.82 Å (4 O), In at 2.11 Å (6 O), In at 2.14 Å (6 O)", "from_the_defect_Å": 3.88, "in_the_perfect_film": "Ga at 1.86 Å (4 O), Ga at 2.12 Å (5 O), In at 2.18 Å (6 O), In at 2.20 Å (6 O)", "moved_from_there_Å": 0.47, "initial-state_shift_in_r²SCAN_eV": -0.23, "of_which_the_change_from_the_perfect_film_eV": -0.64, "absorption_in_the_perfect_film": {"cross-section_in_Mb_at_every_0.5_eV_from_528_eV": {"r²SCAN, whole hole": "0.00 0.00 0.00 0.00 0.00 0.00 0.00 0.02 0.11 0.29 0.55 0.85 1.21 1.44 1.13 0.86 0.86 0.73 0.58 0.51 0.52 0.60 0.70 0.66 0.54 0.44 0.38 0.38 0.42 0.47 0.46 0.44 0.48 0.51 0.48 0.40 0.34 0.34 0.34 0.36 0.37", "r²SCAN, half a hole": "0.00 0.00 0.00 0.00 0.00 0.00 0.02 0.07 0.17 0.30 0.45 0.62 0.97 1.35 1.40 1.17 1.02 0.91 0.75 0.64 0.68 0.82 0.89 0.80 0.67 0.56 0.47 0.46 0.50 0.52 0.49 0.52 0.59 0.62 0.54 0.45 0.44 0.42 0.42 0.42 0.41", "LAK, whole hole": "0.00 0.00 0.00 0.00 0.00 0.00 0.00 0.03 0.12 0.30 0.55 0.83 1.21 1.41 1.10 0.90 0.85 0.66 0.51 0.47 0.50 0.57 0.65 0.63 0.52 0.43 0.37 0.37 0.42 0.46 0.45 0.43 0.46 0.50 0.47 0.38 0.33 0.34 0.34 0.36 0.37"}, "peaks_in_eV_(and_Mb)": {"r²SCAN, whole hole": "534.4 (1.44), 539.1 (0.70), 544.5 (0.51)", "r²SCAN, half a hole": "534.8 (1.43), 538.9 (0.89), 544.4 (0.62)", "LAK, whole hole": "534.4 (1.41), 539.1 (0.66), 544.5 (0.50)"}, "edge_eV": {"r²SCAN, whole hole": 532.41, "r²SCAN, half a hole": 532.32, "LAK, whole hole": 532.37}, "mean_energy_eV": {"r²SCAN, whole hole": 538.74, "r²SCAN, half a hole": 538.99, "LAK, whole hole": 538.72}}, "absorption_with_the_defect": {"cross-section_in_Mb_at_every_0.5_eV_from_528_eV": {"r²SCAN, whole hole": "0.00 0.00 0.00 0.00 0.00 0.00 0.02 0.10 0.26 0.49 0.72 0.99 1.16 0.90 0.72 0.80 0.76 0.55 0.44 0.50 0.60 0.69 0.78 0.78 0.67 0.58 0.55 0.52 0.49 0.46 0.47 0.49 0.43 0.37 0.32 0.28 0.26 0.26 0.28 0.30 0.29", "r²SCAN, half a hole": "0.00 0.00 0.00 0.00 0.00 0.02 0.07 0.15 0.28 0.41 0.53 0.78 1.13 1.10 0.87 0.88 0.86 0.65 0.55 0.60 0.68 0.81 0.96 0.96 0.86 0.77 0.70 0.64 0.58 0.56 0.60 0.60 0.54 0.46 0.38 0.34 0.32 0.33 0.33 0.32 0.32", "LAK, whole hole": "0.00 0.00 0.00 0.00 0.00 0.00 0.03 0.12 0.27 0.49 0.70 0.96 1.10 0.88 0.77 0.82 0.70 0.49 0.42 0.48 0.56 0.65 0.75 0.75 0.64 0.56 0.54 0.52 0.50 0.46 0.47 0.48 0.42 0.36 0.31 0.27 0.26 0.26 0.28 0.30 0.28"}, "peaks_in_eV_(and_Mb)": {"r²SCAN, whole hole": "533.9 (1.16), 535.7 (0.81), 539.2 (0.80)", "r²SCAN, half a hole": "534.2 (1.18), 535.7 (0.91), 539.2 (0.98), 543.2 (0.61)", "LAK, whole hole": "533.9 (1.11), 535.4 (0.82), 539.2 (0.77)"}, "edge_eV": {"r²SCAN, whole hole": 531.98, "r²SCAN, half a hole": 531.89, "LAK, whole hole": 531.94}, "mean_energy_eV": {"r²SCAN, whole hole": 538.56, "r²SCAN, half a hole": 538.86, "LAK, whole hole": 538.56}}, "change_from_the_perfect_film_eV": {"edge": {"r²SCAN, whole hole": -0.44, "r²SCAN, half a hole": -0.43, "LAK, whole hole": -0.43}, "mean energy": {"r²SCAN, whole hole": -0.18, "r²SCAN, half a hole": -0.13, "LAK, whole hole": -0.16}}, "run_times": ["r²SCAN ground state, with core levels and field gradients, in VASP, 2 runs (179 to 180 atoms): 533 to 1,199 s each on 16 vCPUs (AMD EPYC).", "r²SCAN single point with a core hole, and its absorption at that density, in VASP, 2 runs (179 to 180 atoms): 2,578 to 3,377 s each on 16 vCPUs (AMD EPYC, Intel Xeon).", "r²SCAN single point with half a core hole, and its absorption at that density, in VASP, 2 runs (179 to 180 atoms): 2,411 to 3,198 s each on 16 vCPUs (AMD EPYC).", "LAK single point with a core hole, and its absorption at that density, in VASP, 2 runs (179 to 180 atoms): 1,804 to 3,026 s each on 16 vCPUs (AMD EPYC, Intel Xeon).", "LAK ground state, with core levels and field gradients, in VASP, 2 runs (179 to 180 atoms): 859 to 874 s each on 16 vCPUs (Intel Xeon)."]}